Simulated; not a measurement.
{"formula": "Fr4US5", "space_group": "I4", "property": "refractive index and optical absorption", "method": {"name": "r²SCAN with spin–orbit coupling, by independent particles, with the shift that would give HSE06's gap without the coupling, and without excitons, local fields or phonons", "program": "dft", "known_error": "In our tests it missed 15 measured gaps of compounds of Tl, Pb or Bi by 0.4 eV on average, mostly too low, and eight refractive indices were 4% too high."}, "notes": ["Each transition is smeared by 0.1 eV, which limits how well an onset is placed.", "The remaining notes are on the crystal's structure and ground state.", "Nearly all the compounds of Fr from which the hull is built are copies of like elements' compounds, so a missing competing phase is likelier than usual.", "The gap in r²SCAN+rVV10 is typically 20 to 30% too narrow, by our tests.", "With spin–orbit coupling a gap in r²SCAN+rVV10 is usually too narrow, so it needn't be nearer the real one than the gap without."], "caution": "Some of these results are doubtful; see the notes after them.", "values": {"refractive_index_at_long_wavelengths": 2.11, "electronic_permittivity": 4.44, "refractive_index_at_589_nm": 2.37, "refractive_index_at_589_nm_by_polarisation": {"across c": 2.44, "along c": 2.22}, "birefringence_at_long_wavelengths": 0.124, "birefringence_at_589_nm": 0.224, "abbe_number": null, "onset_of_direct_absorption_at_1_per_μm_eV": 2.09, "onset_above_band_gap_eV": 0.1, "onset_of_direct_absorption_at_10_per_μm_eV": 2.78, "direct_absorption_at_589_nm_per_μm": 3.3, "efficiency_of_an_ideal_solar_cell_0.5_μm_thick_by_direct_absorption_percent": 17.7}, "structure": {"cell": {"a": 10.467, "c": 6.8}, "sites": [["Fr", "8c", 0.0764, 0.3131, 0], ["U", "2a", 0, 0, 0.469], ["S", "2a", 0, 0, 0.1018], ["S", "8c", 0.0887, 0.2217, 0.5033]], "relaxed_in": "r²SCAN+rVV10", "starting_structure": "a guess, made by putting other elements into another crystal's structure, with its cell estimated from like compounds, by learned potentials and a fit to DFT's volumes"}, "ground_state": {"method": "r²SCAN+rVV10", "program": "dft", "energy_above_hull_meV_per_atom": 0, "magnetic_order": "none"}, "notes_on_the_results": {"notes": ["Every transition is moved up by 1.09 eV, which without the coupling would make the least direct gap 2.27 eV, as in HSE06. The coupling narrows r²SCAN's least direct gap by 0.18 eV, to 1.00 eV, which the shift makes 2.09 eV. It narrows r²SCAN's band gap by 0.22 eV, and the same change turns the 2.20 eV in HSE06 into 1.99 eV.", "The absorption at 589 nm is rough: near that height above the edge, a sum on this k-mesh without the coupling can give over three times the converged absorption. The absorption that is given below without the coupling is the converged one.", "The polarisations' onsets lie close together: their spread, from where one reaches 1 per μm to where all do, is 0.03 eV.", "Up to 9 eV, the mean ε₂, smoothed by 0.1 eV, has 5 peaks, of which the lowest in energy and the most prominent are 2.2 at 2.9 eV, 3.5 at 3.6 eV, 4.7 at 5.8 eV and 4.1 at 7.9 eV.", "Light of 589 nm lies above the direct gap, so the index there is the real part of a complex one, which we haven't tested and which can change fast with the wavelength. The mean index rises by 0.1781 from 656 to 486 nm, for an Abbe number of 7.7, which doesn't count, since the crystal absorbs at or near those wavelengths.", "Sunlight (AM1.5G) offers 14.9 mA/cm² above the band gap of 1.99 eV, of which a film 500 nm thick on a mirror, with no reflection at its front, absorbs 11.4 by direct transitions. With only the radiative loss of a perfect absorber with that gap, a film's efficiency would be 17.7%. That is as uncertain as the absorption near the edge.", "Without the coupling, by the same functional and shift, absorption would reach 1 per μm at 2.38 eV, which is 0.18 eV above its band gap of 2.20 eV; the spread between polarisations would be 0.08 eV; the index at 589 nm would be 2.29; a film's efficiency would be 13.1%.", "With an empty 5f shell, the real absorption can begin far under HSE06's gap. UO₃'s begins about 1 eV under it (Wei et al., Chem. Sci. 16, 6744, 2025), and uranyl salts absorb from 2.5 eV (Skrodzki et al., Sci. Rep. 8, 11629, 2018), though our HSE06 gives UO₂F₂ a gap of 5.0 eV. The shift exceeds the unshifted direct gap with the coupling, so the strength of the absorption near the edge is uncertain. r²SCAN misplaces the f levels of uranium, so the transitions from or to them are unreliable.", "HSE06's own gap with the coupling is 1.82 eV, where this spectrum takes 1.99."]}, "run_times": {"this_property": ["r²SCAN single point, 2 runs (10 atoms): 37 s (32 k-points) and 78 s (108 k-points) on 4 vCPUs (Intel Xeon).", "r²SCAN single point with band energies, 2 runs (10 atoms, 32 k-points): 39 s (bands at 3 k-points) and 89 s (bands at 37 k-points) on 4 vCPUs (Intel Xeon).", "HSE06 single point with band energies, 2 runs (10 atoms, 45 k-points): 3.2 min (bands at 1 k-point) and 6.5 min (bands at 4 k-points) on 32 vCPUs (Intel Xeon).", "r²SCAN+SOC single point with band energies (10 atoms, 32 k-points, with a search for the band edges over many further k-points): 6.2 min on 16 vCPUs (Intel Xeon).", "r²SCAN+SOC single point with independent-particle optics (10 atoms, 81 k-points, 2,187-point k-mesh for the optics, 152 empty bands): 46 min on 32 vCPUs (Intel Xeon).", "r²SCAN single point with independent-particle optics (10 atoms, 81 k-points, 2,187-point k-mesh for the optics, 76 empty bands): 8.1 min on 16 vCPUs (Intel Xeon).", "r²SCAN single point with independent-particle optics (10 atoms, 45 k-points, 76 empty bands, k·p interpolation between the k-points): 8.6 min on 4 vCPUs (Intel Xeon).", "Together these used 34 vCPU-hours."]}}